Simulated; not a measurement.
{"formula": "LaRh4Ir2", "space_group": "I4/mmm", "property": "Bader charges", "method": {"name": "r²SCAN, with Bader's analysis of the density", "program": "our DFT code", "known_error": "In our tests on over 100 crystals, our DFT code's and VASP's mean charges of an element differed by 0.01 e in the median, and by about 0.3 e at most, in perchlorates, where our DFT code's match a calculation with all the electrons."}, "notes": ["A Bader charge is not an oxidation state: in a salt it's usually smaller, and in an alloy it also counts how the atoms share the space.", "Our own script averages the atoms' charges, and gives any maximum of the density on a bond between two like atoms of a non-metal or metalloid to those atoms.", "Electrons between the atoms, as in an electride, count as an atom's unless the density has a maximum there.", "The values leave out spin–orbit coupling."], "structure": {"cell": {"a": 6.618, "c": 5.228}, "sites": [["La", "2a", 0, 0, 0], ["Rh", "8h", 0.2991, 0.2991, 0], ["Ir", "4d", 0, 0.5, 0.25]], "relaxed_in": "r²SCAN", "starting_structure": "a calculated one from the Alexandria database"}, "values": {"mean_charges_e": {"La": 1.52, "Rh": -0.21, "Ir": -0.35}, "mean_basin_volumes_Å3": {"La": 17.9, "Rh": 15.7, "Ir": 17.0}}, "ground_state": {"method": "r²SCAN", "program": "our DFT code", "energy_above_hull_meV_per_atom": 70, "magnetic_order": "none"}, "run_times": {"this_property": ["Our DFT code, r²SCAN single point with Bader charges (7 atoms, 768 k-points): 23 s on 4 vCPUs (Intel Xeon)."]}}